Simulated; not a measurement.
{"formula": "Ca8CuZn2", "space_group": "Cm", "property": "Bader charges", "method": {"name": "r²SCAN, with Bader's analysis of the density", "program": "our DFT code", "known_error": "In our tests on over 100 crystals, our DFT code's and VASP's mean charges of an element differed by 0.01 e in the median, and by about 0.3 e at most, in perchlorates, where our DFT code's match a calculation with all the electrons."}, "notes": ["Sites are numbered by element in the order of the structure's list, and are given only where an element's atoms differ by 0.05 e or more.", "A Bader charge is not an oxidation state: in a salt it's usually smaller, and in an alloy it also counts how the atoms share the space.", "Our own script averages the atoms' charges, and gives any maximum of the density on a bond between two like atoms of a non-metal or metalloid to those atoms.", "Electrons between the atoms, as in an electride, count as an atom's unless the density has a maximum there."], "values": {"mean_charges_e": {"Ca": 1.05, "Cu": -2.73, "Zn": -2.71}, "charges_of_unlike_sites_e": {"Ca1": 1.17, "Ca2": 1.18, "Ca3": 1.1, "Ca4": 0.91, "Ca5": 1.02}, "mean_basin_volumes_Å3": {"Ca": 23.1, "Cu": 58.2, "Zn": 61.5}, "electrons_outside_the_atoms_per_formula_unit": 0.26}, "structure": {"cell": {"a": 9.086, "b": 13.425, "c": 6.503, "beta": 110.46}, "sites": [["Ca", "2a", 0, 0, 0], ["Ca", "2a", 0.2879, 0, 0.6228], ["Ca", "4b", 0.1381, 0.2986, 0.7997], ["Ca", "4b", 0.3531, 0.3712, 0.4047], ["Ca", "4b", 0.4334, 0.1313, 0.1865], ["Cu", "2a", 0.6407, 0, 0.0198], ["Zn", "4b", 0.1512, 0.1862, 0.3204]], "relaxed_in": "r²SCAN", "starting_structure": "a calculated one from the Alexandria database"}, "ground_state": {"method": "r²SCAN", "program": "our DFT code", "energy_above_hull_meV_per_atom": 90, "magnetic_order": "none"}, "notes_on_the_results": {"notes": ["The density has maxima away from the nuclei, whose 0.26 electrons per formula unit belong to no atom."]}, "run_times": {"this_property": ["Our DFT code, r²SCAN single point with Bader charges (11 atoms, 252 k-points): 26 s on 16 vCPUs (AMD EPYC)."]}}